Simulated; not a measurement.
{"film": "amorphous InGaZnO₄ of low density (5.24 g/cm³)", "defect": "one added H", "method": "Plane-wave PAW DFT in VASP 6.6.1, with the potentials In_d, Ga_d_GW, Zn, O and H, at 450 eV, in a periodic amorphous cell of about 72 metal atoms, made self-consistent at the one k-point (¼, ¼, ¼). Each run begins with a rough one in PBEsol, which in a charged cell gives a BRMIX warning, as it starts from neutral atoms. Every run is a single point at a structure that r²SCAN relaxed in our DFT code, in a cell that a learned potential had quenched. A defect's structure is a minimum from a search about one site. It needn't be the lowest there, nor its charge the stable one. The cell has one defect for about 100 O, and a uniform background cancels any charge. Its O are matched to the perfect film's by the least movement, which also names any vacant site, and a distance from the defect is from the nearest of that site and its H. r²SCAN and LAK are meta-GGAs, and HSE06 is a screened hybrid. A shift is a core electron's binding energy, as XPS sees it, less its element's mean in the perfect cell. An initial-state shift has no hole, and is that of the depth of r²SCAN's 1s level, for the metals too. A shift with the hole comes from the cost in total energy of taking an electron from one atom's O 1s, In 3d, Ga 2p or Zn 2p shell and out of the cell, while the valence electrons relax, without spin, and the atoms and the other core electrons are held. That cost less the 1s level's depth is set against its mean over eight O, or two atoms of that metal, drawn at random from the perfect cell, and the difference is added to the initial-state shift. A defect's cell is aligned with the perfect one on the levels of the half of the atoms that lie furthest from the defect. The atoms described are any hydroxyl's O, the nearest metal to any H on metal and, where electrons are trapped, the nearby metal or pair of metals whose spheres gain most s electrons in r²SCAN. Beside an H, those must also match the metals that hold the electrons in our DFT code. If that leaves no O or no metal, the most changed one is added, which is that within 4 Å whose 1s level the defect moves most, up or down. In, Ga and Zn count as bonded to O within 2.65, 2.35 and 2.5 Å, and to H within 2.45, 2.2 and 2.25, and H to O within 1.3.", "film's_making": "The film is modelled by 8 cubic, periodic and stoichiometric cells of 168 atoms, with no surface and no hydrogen of their own. A learned potential cooled each from a melt, at 10 K/ps from 1,900 to 700 K, in a swollen box that it then released, which left it less dense, with wider voids. r²SCAN relaxed the cells to zero pressure, though a cube keeps a shear stress of about 1 GPa, and aged them: it put a vacancy (neutral, and +2) or a proton at each O, or a hydride beside each metal atom, relaxed, undid that and relaxed again, and kept any form that was over 0.04 eV lower with no O–O or metal–metal bond. A wider search can still find lower ones. A sputtered or ALD film isn't made so, and its structure may differ.", "known_errors": "An initial-state shift can have the wrong sign beside a defect: in our first 450 or so defects, r²SCAN's hole added 0.4 to 1.0 eV at a hydroxyl, and took 0.3 to 1.0 eV from a metal with trapped electrons, 0.2 ± 0.1 from a hydride's metal and 0.1 ± 0.2 from an O beside a vacancy. Beside a charged defect that was alone, with no free carriers, the shifts would be roughly 0.2 eV higher for each positive charge and lower for each negative one, which can be 100% of them, and that isn't added. The few drawn atoms leave the zero of the shifts with a hole unsure by about 0.04 eV, or 8% of a shift of 0.5 eV. In five defects' cells, a cutoff of 600 eV or four k-points moved r²SCAN's shifts by at most 0.01 eV, or 2% of their mean size. Between gases, such shifts were within about 5% of those of PySCF with all electrons, though each metal had only two or three gases. No larger cell was tried, and no second code has repeated a film.", "lab_check": "Against hydroxyls' measured O 1s shifts in eight crystalline hydroxides and oxyhydroxides, r²SCAN's were 14% (0.16 eV) off on average, mostly too small, which passes our bar of 25%. LAK's and HSE06's were 12% off. In amorphous InGaZnO₄, ZnGa₂O₄ and ZnAl₂O₄, seven separations of O 1s from a metal's line, less the same in that metal's own oxide, were 92% (0.23 eV) off in r²SCAN, which misses that bar, though the sources themselves scatter by 0.1 to 0.3 eV. The shifts of metal–metal bonds in GaSe and InSe had the right sign and were 33% too small, but are too few for a test. No shift at a vacancy or a hydride was checked.", "series": "XPS shifts: added H atoms in amorphous InGaZnO₄ of low density (5.24 g/cm³)", "cell": {"name": "cell 5, site 98", "atoms_with_no_defect": "In24 Ga24 Zn24 O96", "side_Å": 13.19, "film's_density_g/cm³": 5.24}, "charge": "−1", "hydrogen_is": "H on metal", "atoms_within_4_Å_of_the_defect_or_described_below,_by_their_numbers_in_this_cell,_xyz_in_Å": "H 168: 0.00 0.00 0.00; Ga 32: 1.28 -0.08 -0.96; Ga 40: -1.13 1.16 -0.77; O 165: -0.32 -0.95 2.02; O 129: 0.54 1.83 -1.48; O 122: 1.26 -2.02 -0.63; O 153: -1.54 1.67 0.99; O 86: -1.74 -0.30 -1.79; Ga 31: -0.54 0.84 2.35; Zn 57: 1.30 -1.92 1.31; O 97: 1.16 1.48 2.17; O 98: 2.88 0.20 -0.07; Zn 48: 2.80 0.45 1.86; O 146: 2.13 -0.24 -2.62; Zn 66: -3.15 -1.26 -0.91; In 21: 1.47 3.34 -0.43; O 102: -2.22 2.33 -1.78; In 7: -1.62 -2.55 2.12; O 152: 0.15 -3.57 1.35; O 99: 2.71 -1.43 2.57", "about_this_form": ["This form came from a search for H on metal, which usually isn't the lowest at this charge: in r²SCAN a hydroxyl beside a metal–metal bond is often lower."], "atoms": [{"line": "O 1s of atom 122", "is": "the most changed O within 4 Å", "neighbours_(and_how_many_O_each_metal_has)": "Zn at 1.95 Å (4 O), Ga at 1.96 Å (4 O), In at 2.11 Å (5 O), In at 2.26 Å (6 O)", "from_the_defect_Å": 2.46, "in_the_perfect_film": "Ga at 1.85 Å (4 O), Zn at 1.97 Å (4 O), In at 2.15 Å (5 O), In at 2.38 Å (6 O)", "moved_from_there_Å": 0.13, "initial-state_shift_in_r²SCAN_eV": -0.33, "of_which_the_change_from_the_perfect_film_eV": -0.43, "shift_with_the_hole_eV": {"r²SCAN": -0.37, "LAK": -0.38, "HSE06": -0.36}}, {"line": "Ga 2p of atom 32", "is": "the nearest metal to an H on metal", "neighbours": "O at 1.85, 1.87, 1.96 and 2.11 Å; H at 1.61 Å; nearest metal Ga at 2.72 Å", "from_the_defect_Å": 1.61, "in_the_perfect_film": "O at 1.81, 1.85, 1.85 and 1.86 Å; nearest metal Zn at 2.89 Å", "moved_from_there_Å": 0.17, "initial-state_shift_in_r²SCAN_eV": 0.0, "of_which_the_change_from_the_perfect_film_eV": -0.09, "shift_with_the_hole_eV": {"r²SCAN": -0.25, "LAK": -0.22, "HSE06": -0.3}}], "other_atoms_within_4_Å": {"columns": "the atom (and its neighbours), its distance from the defect in Å, its initial-state shift in r²SCAN, and the change in that from the perfect film, in eV", "rows": ["Ga 40 (4 O and 1 H, was 4 O) 1.79 0.13 -0.05", "O 165 (InGaZn) 2.26 -0.32 -0.22", "O 129 (In2Ga2, was InGa2) 2.41 0.30 -0.37", "O 153 (InGa2) 2.48 0.36 -0.04", "O 86 (InGaZn) 2.52 -0.39 -0.25", "Ga 31 (4 O) 2.55 -0.17 -0.01", "Zn 57 (4 O) 2.66 0.15 -0.11", "O 97 (InGaZn) 2.87 -0.36 0.05", "O 98 (InGaZn) 2.89 -0.55 -0.04", "Zn 48 (4 O) 3.39 -0.31 -0.01", "O 146 (In3Ga) 3.39 -0.12 -0.12", "Zn 66 (4 O) 3.51 0.29 -0.01", "In 21 (5 O) 3.67 -0.20 -0.16", "O 102 (InGa2) 3.68 -0.13 -0.21", "In 7 (5 O) 3.69 0.02 -0.06", "O 152 (In2Zn2) 3.82 0.17 -0.14", "O 99 (GaZn3) 4.00 0.37 -0.03"]}, "initial-state_shifts_in_r²SCAN_of_the_cell's_96_O": {"mean_change_from_the_perfect_film_of_the_11_within_4_Å_eV": -0.16, "greatest_eV": {"here": 0.88, "at_the_same_sites_in_the_perfect_film": 1.01}, "number_over_+0.8_eV": {"here": 2, "at_the_same_sites_in_the_perfect_film": 1}}, "rough_addition_to_the_shifts_beside_the_defect_if_it_were_alone,_with_no_background_or_free_carriers,_as_a_point_charge_in_the_film's_calculated_static_permittivity_eV": -0.25, "mean_seconds_for_one_hole_on_16_vCPUs,_with_the_last_two_starting_from_r²SCAN's_orbitals": {"the start in PBEsol": 202, "r²SCAN": 324, "LAK": 425, "HSE06": 2288}, "run_times": ["r²SCAN ground state, with core levels and field gradients, in VASP, 2 runs (168 to 169 atoms): 650 to 764 s each on 16 vCPUs (AMD EPYC, Intel Xeon).", "single points with a core hole in r²SCAN, then LAK, then HSE06, in VASP, 2 runs (169 atoms): 2,803 to 3,677 s each on 16 vCPUs (AMD EPYC, Intel Xeon).", "LAK ground state, with core levels and field gradients, in VASP (169 atoms): 994 s on 16 vCPUs (AMD EPYC).", "HSE06 ground state, with core levels and field gradients, in VASP (169 atoms): 2,995 s on 16 vCPUs (AMD EPYC)."]}